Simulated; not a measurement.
{"formula": "Ti2AuO", "space_group": "Cmcm", "property": "Mössbauer parameters", "of": {"nucleus": "197Au"}, "method": {"name": "r²SCAN", "program": "dft", "known_error": "Those of linear gold(I) were 11 to 38% too small, and those of square-planar gold(III) up to 1.9 mm/s off, most of all where the measured one is near zero. These runs use the DFT code's usual PAW data, as the ground state did."}, "notes": ["The hyperfine field rests on the calculated magnetic order, leaves out its orbital and dipolar parts, which can be as large, and isn't given as a value. It has hardly been tested at this nucleus, and may be several times off.", "Spin–orbit coupling is left out, which can move the gradients at and beside Au. In our tests it moved some heavy elements' by next to nothing, and Bi's in Bi₂Se₃ by over half.", "The gradients are those of the magnetic state, whose order, uneven filling of the orbitals or slight distortion can give a site a gradient or an asymmetry that the structure's symmetry forbids.", "The line was fitted to shifts from −1.47 to +2.45 mm/s, so one outside that range may be further off."], "caution": "The crystal's structure or ground state is in some doubt; see the notes after the results.", "structure": {"cell": {"a": 2.973, "b": 16.986, "c": 4.213}, "sites": [["Ti", "4c", 0, 0.1117, 0.25], ["Ti", "4c", 0, 0.2924, 0.25], ["Au", "4c", 0, 0.4504, 0.25], ["O", "4c", 0, 0.7019, 0.25]], "relaxed_in": "r²SCAN", "starting_structure": "a calculated one from the Open Quantum Materials Database"}, "values": {"sites": {"Au": {"isomer_shift_mm_per_s": null, "quadrupole_splitting_mm_per_s": 2.37, "Vzz_1e21_V_per_m2": 22.1, "asymmetry": 0.28, "Vzz_axis": "along a (towards a neighbouring Au)", "contact_hyperfine_field_T": null}}}, "ground_state": {"method": "r²SCAN", "program": "dft", "energy_above_hull_meV_per_atom": 119, "magnetic_order": "antiferromagnetic", "kind_of_order_is_decided_in_this_method": false}, "notes_on_the_results": {"notes": ["The parameters are for atoms at rest. Velocities are for the γ ray of 77.3 keV. The splitting has the sign of eQVzz, for the ground level's tabulated quadrupole moment Q of +547 mb (Stone, IAEA, INDC(NDS)-0833, 2021).", "At Au the isomer shift comes out as +4.75 mm/s.", "At Au the calculation gives a contact hyperfine field of size 16.0 T.", "By Löwdin's projections in the DFT code, Au's d orbitals hold 9.56 electrons, and dxy + dx²−y² − (dxz + dyz)/2 − dz² is −0.09, with z along the axis of Vzz. These counts move charge from anions to cations, so they compare only between sites with like neighbours, and to about 0.03 electron. A positive imbalance makes Vzz more positive, but uneven p orbitals, which aren't counted, often outweigh it.", "The isomer shift is against a source in Pt, from the density at the nucleus by a straight line that is fitted to the measured shifts of 12 sites. It misses those by nearly a fifth of their range, so the shift isn't given as a value.", "The remaining notes are on the crystal's structure and ground state.", "The magnetic order is undecided, since the lowest states are too close to rank with confidence. DFT often gives a metal weak moments that the real one lacks, so this one's may not be real."]}, "run_times": {"this_property": ["r²SCAN single point with electric field gradients (16 atoms, 918 k-points, spin-polarised): 1.9 min on 16 vCPUs (Intel Xeon).", "r²SCAN single point with electric field gradients on a coarser k-mesh as a check (16 atoms, 432 k-points, spin-polarised): 2.9 min on 4 vCPUs (Intel Xeon).", "r²SCAN single point (16 atoms, 480 k-points, spin-polarised): 93 s on 16 vCPUs (AMD EPYC).", "Together these used 66 vCPU-minutes."]}}